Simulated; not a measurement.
{"formula": "Ba2SrZr2O7", "space_group": "I4/mmm", "property": "elastic stiffness", "method": {"name": "r²SCAN, from the stresses under strains of about 1% with the atoms relaxed, at 0 K", "program": "dft", "known_error": "In our tests of r²SCAN on semiconductors and insulators without moments, the bulk modulus was typically 6% from the measured one (167 crystals), and the shear modulus 4%, mostly too high (57)."}, "notes": ["The constants are the independent ones, in Voigt's notation, with x along a and y in the plane of a and b.", "The first three moduli are a polycrystal's, as Hill's means of Reuss's and Voigt's bounds, and they give the sound speeds and the Debye temperature. The hydrostatic bulk modulus is a single crystal's, in the limit of zero pressure. The minimum conductivity is Cahill's estimate of what vibrations alone would carry in the same solid fully disordered, at high temperature, and isn't the crystal's.", "An elastically stable crystal can still have unstable vibrations.", "The remaining notes are on the crystal's structure and ground state.", "The gap in r²SCAN is typically 20 to 30% too narrow, by our tests."], "values": {"bulk_modulus_GPa": 131, "shear_modulus_GPa": 70.3, "young_modulus_GPa": 179, "poisson_ratio": 0.27, "elastically_stable": true, "elastic_constants_GPa": {"C11": 268, "C12": 66.4, "C13": 71.1, "C33": 227, "C44": 53.4, "C66": 70.7}, "density_g_per_cm3": 5.76, "hydrostatic_bulk_modulus_GPa": 131, "bulk_modulus_bounds_GPa": [131, 131], "shear_modulus_bounds_GPa": [68.0, 72.5], "universal_anisotropy_index": 0.33, "bulk_over_shear_modulus": 1.86, "young_moduli_along_x_y_z_GPa": [238, 238, 197], "linear_compressibilities_along_x_y_z_per_TPa": [2.37, 2.37, 2.92], "longitudinal_sound_speed_km_per_s": 6.25, "transverse_sound_speed_km_per_s": 3.49, "mean_sound_speed_km_per_s": 3.89, "debye_temperature_K": 462, "minimum_lattice_thermal_conductivity_W_per_m_K": 1.2}, "structure": {"cell": {"a": 4.175, "c": 21.731}, "sites": [["Ba", "4e", 0, 0, 0.1855], ["Sr", "2a", 0, 0, 0], ["Zr", "4e", 0, 0, 0.4044], ["O", "2b", 0, 0, 0.5], ["O", "4e", 0, 0, 0.3072], ["O", "8g", 0, 0.5, 0.0933]], "relaxed_in": "r²SCAN", "starting_structure": "a calculated one from the Alexandria database"}, "ground_state": {"method": "r²SCAN", "program": "dft", "energy_above_hull_meV_per_atom": 42, "magnetic_order": "none"}, "run_times": {"this_property": ["r²SCAN relaxation in a fixed cell for the elastic constants, 2 runs (12 atoms, 100 k-points, 7 steps): 13 to 15 s each on 16 vCPUs (AMD EPYC).", "r²SCAN relaxation in a fixed cell for the elastic constants, 3 runs (12 atoms, 100 k-points): from 15 s (2 steps) to 30 s (5 steps) on 4 vCPUs (AMD EPYC), summing to 71 s.", "Together these used 12 vCPU-minutes."]}}